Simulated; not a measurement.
{"formula": "YSc2Au6", "space_group": "C2/m", "property": "electric field gradients and quadrupole couplings", "method": {"name": "r²SCAN", "program": "dft", "known_error": "These runs use's own PAW data, which differ from the ground state's."}, "notes": ["The gradients are for atoms at rest. Vzz is the tensor's principal value of largest size. A coupling is the size of eQVzz/h, for the isotope's tabulated quadrupole moment Q (Stone, IAEA, INDC(NDS)-0833, 2021). A site's number counts its element's sites in the structure's order.", "Spin–orbit coupling is left out, which can move the gradients at and beside Au. In our tests it moved some heavy elements' by next to nothing, and Bi's in Bi₂Se₃ by over half."], "caution": "Some of these results are doubtful; see the notes after them.", "values": {"sites": {"Y": {"Vzz_1e21_V_per_m2": -2.24, "asymmetry": 0.91}, "Sc": {"Vzz_1e21_V_per_m2": -0.81, "asymmetry": 0.16, "isotope": "45Sc", "quadrupole_coupling_size_MHz": 4.32, "highest_NQR_line_MHz": 0.923}, "Au1": {"Vzz_1e21_V_per_m2": -13.6, "asymmetry": 0.74, "Vzz_axis": "at 14° to its shortest bond (to Au)", "isotope": "197Au", "quadrupole_coupling_size_MHz": 180, "highest_NQR_line_MHz": 97.6}, "Au2": {"Vzz_1e21_V_per_m2": 13.7, "asymmetry": 0.85, "Vzz_axis": "at 74° to its shortest bond (to Sc)", "isotope": "197Au", "quadrupole_coupling_size_MHz": 181, "highest_NQR_line_MHz": 101}}}, "structure": {"cell": {"a": 5.075, "b": 15.436, "c": 5.102, "beta": 119.42}, "sites": [["Y", "2a", 0, 0, 0], ["Sc", "4h", 0, 0.334, 0.5], ["Au", "4i", 0.3436, 0, 0.6699], ["Au", "8j", 0.1656, 0.1693, 0.8284]], "relaxed_in": "r²SCAN", "starting_structure": "a calculated one from the Alexandria database"}, "ground_state": {"method": "r²SCAN", "program": "dft", "energy_above_hull_meV_per_atom": 96, "magnetic_order": "none"}, "notes_on_the_results": {"notes": ["By Löwdin's projections in the DFT code, Au1's d orbitals hold 9.64 electrons, and dxy + dx²−y² − (dxz + dyz)/2 − dz² is +0.03, with z along the axis of Vzz; Au2's d orbitals hold 9.65 electrons, and dxy + dx²−y² − (dxz + dyz)/2 − dz² is 0.00, with z along the axis of Vzz. These counts move charge from anions to cations, so they compare only between sites with like neighbours, and to about 0.03 electron. A positive imbalance makes Vzz more positive, but uneven p orbitals, which aren't counted, often outweigh it.", "The gradient at Au1 and Au2 is less sure than the known error says. Those of linear gold(I) were 11 to 38% too small, and those of square-planar gold(III) up to 1.9 mm/s off, most of all where the measured one is near zero.", "At Y and Sc, a coarser mesh of k-points may change the gradient by up to a quarter, or by 0.04 × 10²¹ V/m² where it is small.", "Where the asymmetry is near 1, Vzz's sign and axis say little."]}, "run_times": {"this_property": ["r²SCAN single point with electric field gradients (9 atoms, 2,808 k-points): 3.8 min on 16 vCPUs (Intel Xeon).", "r²SCAN single point with electric field gradients on a coarser k-mesh as a check (9 atoms, 1,404 k-points): 78 s on 16 vCPUs (Intel Xeon).", "r²SCAN single point (9 atoms, 600 k-points): 24 s on 16 vCPUs (Intel Xeon).", "Together these used 87 vCPU-minutes."]}}